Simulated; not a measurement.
{"material": "amorphous Zr₀.₆Ta₀.₄O₂.₂ on GaN", "family": "amorphous insulators on GaN and silicon carbide", "design": {"channel": "GaN", "host": "Zr", "guest": "Ta", "share": 0.4, "nitrogen": 0}, "what": "one periodic stack of amorphous Zr₀.₆Ta₀.₄O₂.₂ and GaN(0001), with two interfaces", "formula": "Ga120Ta12Zr18H18N120O75", "method": "Quenched from the melt with the learned potential PET-MAD, and partly relaxed in r²SCAN with the channel's inner planes held. The barriers use this stack's line-up, HSE06 edges for the channel, and dielectric-dependent PBE0 edges for the vibrating glass. The channel is two mirrored halves, whose backs are capped with hydrogen and face each other across a gap.", "check_against_measurements": {"summary": "Barriers for holes were compared with 18 photoemission values from three groups, mostly of simple oxides on GaN. A change of insulator within one group's values was 0.63 eV off, against 1.03 eV for predicting no change, but among the metal oxides alone it was hardly better than predicting no change. Barriers for electrons failed the same check (1.6 eV off, no better than no change), and oxynitrides, the interface's own dipole and the other properties are unchecked.", "properties": {"barrier for holes": {"bar": "missed, with an error in a change of 0.63 eV, where 0.5 was allowed and predicting no change gives 1.03", "least_change_taken_as_resolved": "0.65 eV"}}, "failed": {"barrier for electrons": "an error in a change of 1.63 eV, against a bar of 0.50 and 1.60 for predicting no change"}}, "known_limit": "Against 12 measured cases on GaN and SiC, ten of this method's conduction edges were within about 0.8 eV, as often high as low. MgO's was about 3 eV too low, and that of an oxide of Al and Ti 1.5 eV too high. So a change in the barrier for electrons between insulators was no better than predicting none.", "caveats": ["By our own rule, a cell is partly crystallised if its cations' strongest Bragg peak is over half a perfect crystal's. Glassy ones have 0.15 to 0.4 of it, and some lie between.", "The hybrid's gaps of these glasses can miss those of real films by about 2 eV either way. Silica's is 9.9 eV against a measured 8.9 (Afanas'ev and Stesmans, 2000), and MgO's barriers on GaN are 2.3 eV for holes and 0.1 for electrons, against a measured 1.2 and 2.8 (Supardan and colleagues, 2019)."], "against_photoemission": "This very pair wasn't compared. In the check's ZrO₂ on GaN, the insulator's conduction edge over the channel's valence edge is 0.32 eV below one group's measured value, and the barrier for holes is 0.75 eV above one group's measured value. This design may miss by another amount.", "quench_ps": 13.8, "partly_crystallised": false, "strongest_bragg_peak_of_the_cations": 0.357, "barriers_ev": {"electrons": 1.461, "holes": 0.872}, "r2scan_gap_at_one_k_point_ev": 2.413, "largest_force_left_ev_angstrom": 0.426, "structure_from_learned_potential": {"lattice_angstrom": [[9.567, 5.524, 0.0], [-9.567, 5.524, 0.0], [0.0, 0.0, 44.423]], "sites_fractional": [["Ga", 0.9983, 0.5008, 0.6316], ["Ga", 0.1645, 0.8335, 0.6323], ["Ga", 0.0015, 0.0027, 0.6316], ["Ga", 0.1683, 0.3371, 0.632], ["Ga", 0.3315, 0.6735, 0.6302], ["Ga", 0.3367, 0.1693, 0.632], ["Ga", 0.4971, 0.5034, 0.6333], ["Ga", 0.6669, 0.8379, 0.6291], ["Ga", 0.4982, 0.9986, 0.633], ["Ga", 0.6647, 0.3335, 0.6314], ["Ga", 0.8293, 0.6687, 0.6301], ["Ga", 0.833, 0.1685, 0.6309], ["N", 0.1592, 0.6664, 0.6162], ["N", 0.3321, 0.9994, 0.6181], ["N", 0.1692, 0.169, 0.6181], ["N", 0.3315, 0.5045, 0.6175], ["N", 0.4998, 0.837, 0.6159], ["N", 0.5009, 0.3382, 0.6175], ["N", 0.6626, 0.6678, 0.6171], ["N", 0.8383, 0.0052, 0.6165], ["N", 0.6654, 0.1668, 0.6173], ["N", 0.8314, 0.5014, 0.6179], ["N", 0.9985, 0.8357, 0.6171], ["N", 0.0005, 0.3356, 0.6174], ["Ga", 0.1653, 0.6666, 0.5729], ["Ga", 0.3334, 0.9996, 0.5738], ["Ga", 0.1672, 0.1669, 0.5736], ["Ga", 0.3333, 0.5007, 0.5735], ["Ga", 0.4997, 0.8342, 0.5727], ["Ga", 0.5003, 0.3343, 0.5735], ["Ga", 0.6654, 0.6662, 0.5731], ["Ga", 0.8346, 0.001, 0.5728], ["Ga", 0.6662, 0.1662, 0.5734], ["Ga", 0.8333, 0.4999, 0.5733], ["Ga", 0.0004, 0.834, 0.5732], ["Ga", 0.0004, 0.3339, 0.5733], ["N", 0.0, 0.5, 0.5587], ["N", 0.1667, 0.8333, 0.5587], ["N", 0.0, 0.0, 0.5587], ["N", 0.1667, 0.3333, 0.5587], ["N", 0.3333, 0.6667, 0.5587], ["N", 0.3333, 0.1667, 0.5587], ["N", 0.5, 0.5, 0.5587], ["N", 0.6667, 0.8333, 0.5587], ["N", 0.5, 0.0, 0.5587], ["N", 0.6667, 0.3333, 0.5587], ["N", 0.8333, 0.6667, 0.5587], ["N", 0.8333, 0.1667, 0.5587], ["Ga", 0.0, 0.5, 0.5147], ["Ga", 0.1667, 0.8333, 0.5147], ["Ga", 0.0, 0.0, 0.5147], ["Ga", 0.1667, 0.3333, 0.5147], ["Ga", 0.3333, 0.6667, 0.5147], ["Ga", 0.3333, 0.1667, 0.5147], ["Ga", 0.5, 0.5, 0.5147], ["Ga", 0.6667, 0.8333, 0.5147], ["Ga", 0.5, 0.0, 0.5147], ["Ga", 0.6667, 0.3333, 0.5147], ["Ga", 0.8333, 0.6667, 0.5147], ["Ga", 0.8333, 0.1667, 0.5147], ["N", 0.1667, 0.6667, 0.5003], ["N", 0.3333, 1.0, 0.5003], ["N", 0.1667, 0.1667, 0.5003], ["N", 0.3333, 0.5, 0.5003], ["N", 0.5, 0.8333, 0.5003], ["N", 0.5, 0.3333, 0.5003], ["N", 0.6667, 0.6667, 0.5003], ["N", 0.8333, 1.0, 0.5003], ["N", 0.6667, 0.1667, 0.5003], ["N", 0.8333, 0.5, 0.5003], ["N", 0.0, 0.8333, 0.5003], ["N", 1.0, 0.3333, 0.5003], ["Ga", 0.1667, 0.6667, 0.4562], ["Ga", 0.3333, 1.0, 0.4562], ["Ga", 0.1667, 0.1667, 0.4562], ["Ga", 0.3333, 0.5, 0.4562], ["Ga", 0.5, 0.8333, 0.4562], ["Ga", 0.5, 0.3333, 0.4562], ["Ga", 0.6667, 0.6667, 0.4562], ["Ga", 0.8333, 1.0, 0.4562], ["Ga", 0.6667, 0.1667, 0.4562], ["Ga", 0.8333, 0.5, 0.4562], ["Ga", 0.0, 0.8333, 0.4562], ["Ga", 1.0, 0.3333, 0.4562], ["N", 0.0, 0.5, 0.4418], ["N", 0.1667, 0.8333, 0.4418], ["N", 0.0, 0.0, 0.4418], ["N", 0.1667, 0.3333, 0.4418], ["N", 0.3333, 0.6667, 0.4418], ["N", 0.3333, 0.1667, 0.4418], ["N", 0.5, 0.5, 0.4418], ["N", 0.6667, 0.8333, 0.4418], ["N", 0.5, 0.0, 0.4418], ["N", 0.6667, 0.3333, 0.4418], ["N", 0.8333, 0.6667, 0.4418], ["N", 0.8333, 0.1667, 0.4418], ["Ga", 0.0, 0.5, 0.3977], ["Ga", 0.1667, 0.8333, 0.3977], ["Ga", 0.0, 0.0, 0.3977], ["Ga", 0.1667, 0.3333, 0.3977], ["Ga", 0.3333, 0.6667, 0.3977], ["Ga", 0.3333, 0.1667, 0.3977], ["Ga", 0.5, 0.5, 0.3977], ["Ga", 0.6667, 0.8333, 0.3977], ["Ga", 0.5, 0.0, 0.3977], ["Ga", 0.6667, 0.3333, 0.3977], ["Ga", 0.8333, 0.6667, 0.3977], ["Ga", 0.8333, 0.1667, 0.3977], ["N", 0.1667, 0.6667, 0.3833], ["N", 0.3333, 1.0, 0.3833], ["N", 0.1667, 0.1667, 0.3833], ["N", 0.3333, 0.5, 0.3833], ["N", 0.5, 0.8333, 0.3833], ["N", 0.5, 0.3333, 0.3833], ["N", 0.6667, 0.6667, 0.3833], ["N", 0.8333, 1.0, 0.3833], ["N", 0.6667, 0.1667, 0.3833], ["N", 0.8333, 0.5, 0.3833], ["N", 0.0, 0.8333, 0.3833], ["N", 1.0, 0.3333, 0.3833], ["H", 0.3333, 1.0, 0.3604], ["H", 0.1667, 0.1667, 0.3604], ["H", 0.3333, 0.5, 0.3604], ["H", 0.5, 0.8333, 0.3604], ["H", 0.6667, 0.6667, 0.3604], ["H", 0.6667, 0.1667, 0.3604], ["H", 0.8333, 0.5, 0.3604], ["H", 0.0, 0.8333, 0.3604], ["H", 1.0, 0.3333, 0.3604], ["Ga", 0.0078, 0.5014, 0.0013], ["Ga", 0.1724, 0.8311, 0.0], ["Ga", 0.0011, 0.0011, 0.0], ["Ga", 0.1724, 0.3396, 0.0027], ["Ga", 0.3401, 0.6702, 0.0002], ["Ga", 0.34, 0.1637, 0.0013], ["Ga", 0.5022, 0.5015, 0.0001], ["Ga", 0.6721, 0.8376, 0.0014], ["Ga", 0.5036, 0.999, 0.9985], ["Ga", 0.6712, 0.3321, 0.9995], ["Ga", 0.838, 0.6673, 0.9987], ["Ga", 0.8407, 0.1756, 0.9958], ["N", 0.1728, 0.6686, 0.016], ["N", 0.3387, 0.9989, 0.0145], ["N", 0.1726, 0.1672, 0.0142], ["N", 0.3403, 0.5043, 0.0153], ["N", 0.5053, 0.8371, 0.015], ["N", 0.5038, 0.3335, 0.014], ["N", 0.6716, 0.6687, 0.0139], ["N", 0.8393, 0.0083, 0.0137], ["N", 0.6702, 0.166, 0.0128], ["N", 0.8373, 0.5003, 0.0137], ["N", 0.0038, 0.8342, 0.0129], ["N", 0.0033, 0.3327, 0.0152], ["Ga", 0.1677, 0.6669, 0.0589], ["Ga", 0.3344, 0.9994, 0.0585], ["Ga", 0.1674, 0.1664, 0.0584], ["Ga", 0.3347, 0.5013, 0.0589], ["Ga", 0.5003, 0.834, 0.0584], ["Ga", 0.5007, 0.3335, 0.0583], ["Ga", 0.6675, 0.6671, 0.0581], ["Ga", 0.8345, 0.0024, 0.0578], ["Ga", 0.6675, 0.1662, 0.0574], ["Ga", 0.8339, 0.5001, 0.058], ["Ga", 0.0004, 0.8332, 0.0578], ["Ga", 0.9993, 0.3324, 0.0586], ["N", 0.0, 0.5, 0.0729], ["N", 0.1667, 0.8333, 0.0729], ["N", 0.0, 0.0, 0.0729], ["N", 0.1667, 0.3333, 0.0729], ["N", 0.3333, 0.6667, 0.0729], ["N", 0.3333, 0.1667, 0.0729], ["N", 0.5, 0.5, 0.0729], ["N", 0.6667, 0.8333, 0.0729], ["N", 0.5, 0.0, 0.0729], ["N", 0.6667, 0.3333, 0.0729], ["N", 0.8333, 0.6667, 0.0729], ["N", 0.8333, 0.1667, 0.0729], ["Ga", 0.0, 0.5, 0.1169], ["Ga", 0.1667, 0.8333, 0.1169], ["Ga", 0.0, 0.0, 0.1169], ["Ga", 0.1667, 0.3333, 0.1169], ["Ga", 0.3333, 0.6667, 0.1169], ["Ga", 0.3333, 0.1667, 0.1169], ["Ga", 0.5, 0.5, 0.1169], ["Ga", 0.6667, 0.8333, 0.1169], ["Ga", 0.5, 0.0, 0.1169], ["Ga", 0.6667, 0.3333, 0.1169], ["Ga", 0.8333, 0.6667, 0.1169], ["Ga", 0.8333, 0.1667, 0.1169], ["N", 0.1667, 0.6667, 0.1313], ["N", 0.3333, 1.0, 0.1313], ["N", 0.1667, 0.1667, 0.1313], ["N", 0.3333, 0.5, 0.1313], ["N", 0.5, 0.8333, 0.1313], ["N", 0.5, 0.3333, 0.1313], ["N", 0.6667, 0.6667, 0.1313], ["N", 0.8333, 1.0, 0.1313], ["N", 0.6667, 0.1667, 0.1313], ["N", 0.8333, 0.5, 0.1313], ["N", 0.0, 0.8333, 0.1313], ["N", 1.0, 0.3333, 0.1313], ["Ga", 0.1667, 0.6667, 0.1754], ["Ga", 0.3333, 1.0, 0.1754], ["Ga", 0.1667, 0.1667, 0.1754], ["Ga", 0.3333, 0.5, 0.1754], ["Ga", 0.5, 0.8333, 0.1754], ["Ga", 0.5, 0.3333, 0.1754], ["Ga", 0.6667, 0.6667, 0.1754], ["Ga", 0.8333, 1.0, 0.1754], ["Ga", 0.6667, 0.1667, 0.1754], ["Ga", 0.8333, 0.5, 0.1754], ["Ga", 0.0, 0.8333, 0.1754], ["Ga", 1.0, 0.3333, 0.1754], ["N", 0.0, 0.5, 0.1898], ["N", 0.1667, 0.8333, 0.1898], ["N", 0.0, 0.0, 0.1898], ["N", 0.1667, 0.3333, 0.1898], ["N", 0.3333, 0.6667, 0.1898], ["N", 0.3333, 0.1667, 0.1898], ["N", 0.5, 0.5, 0.1898], ["N", 0.6667, 0.8333, 0.1898], ["N", 0.5, 0.0, 0.1898], ["N", 0.6667, 0.3333, 0.1898], ["N", 0.8333, 0.6667, 0.1898], ["N", 0.8333, 0.1667, 0.1898], ["Ga", 0.0, 0.5, 0.2339], ["Ga", 0.1667, 0.8333, 0.2339], ["Ga", 0.0, 0.0, 0.2339], ["Ga", 0.1667, 0.3333, 0.2339], ["Ga", 0.3333, 0.6667, 0.2339], ["Ga", 0.3333, 0.1667, 0.2339], ["Ga", 0.5, 0.5, 0.2339], ["Ga", 0.6667, 0.8333, 0.2339], ["Ga", 0.5, 0.0, 0.2339], ["Ga", 0.6667, 0.3333, 0.2339], ["Ga", 0.8333, 0.6667, 0.2339], ["Ga", 0.8333, 0.1667, 0.2339], ["N", 0.1667, 0.6667, 0.2483], ["N", 0.3333, 1.0, 0.2483], ["N", 0.1667, 0.1667, 0.2483], ["N", 0.3333, 0.5, 0.2483], ["N", 0.5, 0.8333, 0.2483], ["N", 0.5, 0.3333, 0.2483], ["N", 0.6667, 0.6667, 0.2483], ["N", 0.8333, 1.0, 0.2483], ["N", 0.6667, 0.1667, 0.2483], ["N", 0.8333, 0.5, 0.2483], ["N", 0.0, 0.8333, 0.2483], ["N", 1.0, 0.3333, 0.2483], ["H", 0.3333, 1.0, 0.2712], ["H", 0.1667, 0.1667, 0.2712], ["H", 0.3333, 0.5, 0.2712], ["H", 0.5, 0.8333, 0.2712], ["H", 0.6667, 0.6667, 0.2712], ["H", 0.6667, 0.1667, 0.2712], ["H", 0.8333, 0.5, 0.2712], ["H", 0.0, 0.8333, 0.2712], ["H", 1.0, 0.3333, 0.2712], ["O", 0.3982, 0.4901, 0.8753], ["O", 0.4001, 0.831, 0.91], ["Zr", 0.8252, 0.9638, 0.7674], ["O", 0.2593, 0.7637, 0.7386], ["O", 0.1373, 0.9769, 0.832], ["O", 0.5438, 0.7149, 0.8392], ["O", 0.4984, 0.9959, 0.9553], ["O", 0.734, 0.606, 0.7772], ["Zr", 0.1906, 0.636, 0.9349], ["O", 0.6142, 0.7844, 0.7819], ["O", 0.3146, 0.7297, 0.6675], ["O", 0.7178, 0.0683, 0.9125], ["O", 0.5158, 0.3356, 0.7255], ["Zr", 0.3453, 0.4246, 0.7074], ["O", 0.1667, 0.4209, 0.841], ["O", 0.82, 0.0203, 0.7212], ["O", 0.1293, 0.8264, 0.6737], ["O", 0.5087, 0.4765, 0.8097], ["O", 0.5175, 0.4929, 0.9583], ["O", 0.3516, 0.7659, 0.8518], ["O", 0.6425, 0.4765, 0.8979], ["O", 0.7231, 0.6055, 0.8438], ["O", 0.8565, 0.2332, 0.9561], ["Zr", 0.1077, 0.5315, 0.8145], ["Ta", 0.4148, 0.6807, 0.8788], ["O", 0.9551, 0.3052, 0.7243], ["O", 0.0344, 0.6144, 0.8458], ["O", 0.0277, 0.0823, 0.7762], ["O", 0.9382, 0.8261, 0.8765], ["O", 0.9014, 0.3428, 0.8164], ["Zr", 0.3232, 0.9536, 0.9267], ["O", 0.3192, 0.1324, 0.9575], ["O", 0.3477, 0.053, 0.8881], ["Ta", 0.6664, 0.4925, 0.9397], ["O", 0.1806, 0.2382, 0.7273], ["O", 0.5196, 0.0261, 0.6747], ["O", 0.7665, 0.2651, 0.8766], ["O", 0.847, 0.1847, 0.6733], ["O", 0.8216, 0.6934, 0.6718], ["Ta", 0.8326, 0.347, 0.6995], ["O", 0.0029, 0.9997, 0.6757], ["O", 0.6629, 0.3388, 0.9572], ["O", 0.6746, 0.8863, 0.6684], ["O", 0.3557, 0.2173, 0.781], ["Zr", 0.3112, 0.9452, 0.7686], ["Zr", 0.5498, 0.3758, 0.7721], ["O", 0.4738, 0.503, 0.6739], ["Zr", 0.4855, 0.8573, 0.8159], ["O", 0.2407, 0.5509, 0.8983], ["O", 0.8189, 0.435, 0.7336], ["O", 0.5832, 0.7701, 0.9016], ["O", 0.3095, 0.2654, 0.8501], ["O", 0.4023, 0.4849, 0.752], ["Ta", 0.9643, 0.818, 0.6953], ["O", 0.9938, 0.5487, 0.7787], ["O", 0.6822, 0.8711, 0.9609], ["O", 0.6734, 0.3016, 0.7858], ["O", 0.1632, 0.3217, 0.6737], ["Ta", 0.5908, 0.9064, 0.9307], ["O", 0.2088, 0.2073, 0.9048], ["O", 0.8982, 0.8363, 0.7336], ["O", 0.6461, 0.0285, 0.832], ["O", 0.2694, 0.5565, 0.7154], ["O", 0.4629, 0.8959, 0.7719], ["Zr", 0.3414, 0.0965, 0.8458], ["O", 0.7939, 0.1162, 0.7748], ["Ta", 0.6569, 0.6702, 0.8113], ["O", 0.0962, 0.3744, 0.7796], ["O", 0.8201, 0.6478, 0.9565], ["Ta", 0.182, 0.1797, 0.945], ["Ta", 0.6467, 0.9782, 0.6996], ["O", 0.5469, 0.2657, 0.8434], ["Zr", 0.1946, 0.2662, 0.7728], ["O", 0.9112, 0.4813, 0.9104], ["Ta", 0.1866, 0.3267, 0.8727], ["Zr", 0.9691, 0.6521, 0.8826], ["Zr", 0.9382, 0.6789, 0.7605], ["Ta", 0.9743, 0.9535, 0.846], ["O", 0.3608, 0.6854, 0.9595], ["O", 0.1415, 0.7646, 0.9052], ["O", 0.1058, 0.8425, 0.7754], ["Zr", 0.5346, 0.4347, 0.8573], ["O", 0.0037, 0.6882, 0.7175], ["O", 0.3023, 0.6549, 0.7951], ["O", 0.0513, 0.5128, 0.962], ["O", 0.9896, 0.4933, 0.6751], ["O", 0.3725, 0.1805, 0.6728], ["Ta", 0.8629, 0.2829, 0.9144], ["Zr", 0.0074, 0.1752, 0.7004], ["O", 0.6782, 0.3281, 0.6736], ["O", 0.0245, 0.2954, 0.9001], ["Zr", 0.3901, 0.686, 0.7531], ["O", 0.3801, 0.9869, 0.8138], ["O", 0.8406, 0.8676, 0.8136], ["Zr", 0.8754, 0.3254, 0.7696], ["O", 0.3689, 0.0501, 0.729], ["O", 0.0158, 0.0294, 0.958], ["O", 0.202, 0.3405, 0.9615], ["Ta", 0.4939, 0.1796, 0.702], ["O", 0.5347, 0.8246, 0.7218], ["Zr", 0.1776, 0.6711, 0.6992], ["O", 0.666, 0.1657, 0.7171], ["O", 0.1968, 0.8241, 0.9592], ["O", 0.0306, 0.1371, 0.8567], ["Zr", 0.713, 0.2286, 0.8344]]}, "structure_after_r2scan": {"lattice_angstrom": [[9.567, 5.524, 0.0], [-9.567, 5.524, 0.0], [0.0, 0.0, 44.423]], "sites_fractional": [["Ga", 0.9976, 0.4963, 0.6319], ["Ga", 0.1634, 0.8292, 0.6327], ["Ga", 0.0007, 0.9973, 0.6321], ["Ga", 0.1675, 0.3324, 0.6325], ["Ga", 0.3314, 0.6686, 0.6304], ["Ga", 0.3355, 0.1653, 0.6318], ["Ga", 0.496, 0.4987, 0.6343], ["Ga", 0.6654, 0.8332, 0.6291], ["Ga", 0.4981, 0.9954, 0.6319], ["Ga", 0.6642, 0.3298, 0.6317], ["Ga", 0.8283, 0.6643, 0.63], ["Ga", 0.8322, 0.1646, 0.631], ["N", 0.1594, 0.663, 0.6167], ["N", 0.3308, 0.9954, 0.6179], ["N", 0.1677, 0.1645, 0.6181], ["N", 0.3311, 0.4997, 0.6178], ["N", 0.4987, 0.8331, 0.6158], ["N", 0.5005, 0.3344, 0.6178], ["N", 0.6613, 0.6632, 0.6172], ["N", 0.8373, 0.0009, 0.6168], ["N", 0.6653, 0.164, 0.6171], ["N", 0.8312, 0.4976, 0.6179], ["N", 0.9979, 0.8316, 0.6171], ["N", 0.0002, 0.3319, 0.6176], ["Ga", 0.1653, 0.6663, 0.5732], ["Ga", 0.333, 0.9991, 0.5737], ["Ga", 0.1669, 0.1663, 0.5737], ["Ga", 0.3332, 0.5, 0.5737], ["Ga", 0.4995, 0.8337, 0.5726], ["Ga", 0.5003, 0.334, 0.5737], ["Ga", 0.6651, 0.6654, 0.5732], ["Ga", 0.8347, 0.0007, 0.573], ["Ga", 0.6663, 0.1661, 0.5733], ["Ga", 0.8333, 0.4994, 0.5734], ["Ga", 0.0003, 0.8336, 0.5733], ["Ga", 0.0005, 0.3335, 0.5734], ["N", 0.0, 0.5, 0.5587], ["N", 0.1667, 0.8333, 0.5587], ["N", 0.0, 0.0, 0.5587], ["N", 0.1667, 0.3333, 0.5587], ["N", 0.3333, 0.6667, 0.5587], ["N", 0.3333, 0.1667, 0.5587], ["N", 0.5, 0.5, 0.5587], ["N", 0.6667, 0.8333, 0.5587], ["N", 0.5, 0.0, 0.5587], ["N", 0.6667, 0.3333, 0.5587], ["N", 0.8333, 0.6667, 0.5587], ["N", 0.8333, 0.1667, 0.5587], ["Ga", 0.0, 0.5, 0.5147], ["Ga", 0.1667, 0.8333, 0.5147], ["Ga", 0.0, 0.0, 0.5147], ["Ga", 0.1667, 0.3333, 0.5147], ["Ga", 0.3333, 0.6667, 0.5147], ["Ga", 0.3333, 0.1667, 0.5147], ["Ga", 0.5, 0.5, 0.5147], ["Ga", 0.6667, 0.8333, 0.5147], ["Ga", 0.5, 0.0, 0.5147], ["Ga", 0.6667, 0.3333, 0.5147], ["Ga", 0.8333, 0.6667, 0.5147], ["Ga", 0.8333, 0.1667, 0.5147], ["N", 0.1667, 0.6667, 0.5003], ["N", 0.3333, 1.0, 0.5003], ["N", 0.1667, 0.1667, 0.5003], ["N", 0.3333, 0.5, 0.5003], ["N", 0.5, 0.8333, 0.5003], ["N", 0.5, 0.3333, 0.5003], ["N", 0.6667, 0.6667, 0.5003], ["N", 0.8333, 1.0, 0.5003], ["N", 0.6667, 0.1667, 0.5003], ["N", 0.8333, 0.5, 0.5003], ["N", 0.0, 0.8333, 0.5003], ["N", 1.0, 0.3333, 0.5003], ["Ga", 0.1667, 0.6667, 0.4562], ["Ga", 0.3333, 1.0, 0.4562], ["Ga", 0.1667, 0.1667, 0.4562], ["Ga", 0.3333, 0.5, 0.4562], ["Ga", 0.5, 0.8333, 0.4562], ["Ga", 0.5, 0.3333, 0.4562], ["Ga", 0.6667, 0.6667, 0.4562], ["Ga", 0.8333, 1.0, 0.4562], ["Ga", 0.6667, 0.1667, 0.4562], ["Ga", 0.8333, 0.5, 0.4562], ["Ga", 0.0, 0.8333, 0.4562], ["Ga", 1.0, 0.3333, 0.4562], ["N", 0.0, 0.5, 0.4418], ["N", 0.1667, 0.8333, 0.4418], ["N", 0.0, 0.0, 0.4418], ["N", 0.1667, 0.3333, 0.4418], ["N", 0.3333, 0.6667, 0.4418], ["N", 0.3333, 0.1667, 0.4418], ["N", 0.5, 0.5, 0.4418], ["N", 0.6667, 0.8333, 0.4418], ["N", 0.5, 0.0, 0.4418], ["N", 0.6667, 0.3333, 0.4418], ["N", 0.8333, 0.6667, 0.4418], ["N", 0.8333, 0.1667, 0.4418], ["Ga", 0.0, 0.5, 0.3977], ["Ga", 0.1667, 0.8333, 0.3977], ["Ga", 0.0, 0.0, 0.3977], ["Ga", 0.1667, 0.3333, 0.3977], ["Ga", 0.3333, 0.6667, 0.3977], ["Ga", 0.3333, 0.1667, 0.3977], ["Ga", 0.5, 0.5, 0.3977], ["Ga", 0.6667, 0.8333, 0.3977], ["Ga", 0.5, 0.0, 0.3977], ["Ga", 0.6667, 0.3333, 0.3977], ["Ga", 0.8333, 0.6667, 0.3977], ["Ga", 0.8333, 0.1667, 0.3977], ["N", 0.1667, 0.6667, 0.3833], ["N", 0.3333, 1.0, 0.3833], ["N", 0.1667, 0.1667, 0.3833], ["N", 0.3333, 0.5, 0.3833], ["N", 0.5, 0.8333, 0.3833], ["N", 0.5, 0.3333, 0.3833], ["N", 0.6667, 0.6667, 0.3833], ["N", 0.8333, 1.0, 0.3833], ["N", 0.6667, 0.1667, 0.3833], ["N", 0.8333, 0.5, 0.3833], ["N", 0.0, 0.8333, 0.3833], ["N", 1.0, 0.3333, 0.3833], ["H", 0.3333, 1.0, 0.3604], ["H", 0.1667, 0.1667, 0.3604], ["H", 0.3333, 0.5, 0.3604], ["H", 0.5, 0.8333, 0.3604], ["H", 0.6667, 0.6667, 0.3604], ["H", 0.6667, 0.1667, 0.3604], ["H", 0.8333, 0.5, 0.3604], ["H", 0.0, 0.8333, 0.3604], ["H", 1.0, 0.3333, 0.3604], ["Ga", 0.0063, 0.5032, 0.0006], ["Ga", 0.1702, 0.8333, 0.9991], ["Ga", 0.9998, 0.0019, 0.0001], ["Ga", 0.1705, 0.3414, 0.0025], ["Ga", 0.3407, 0.6747, 0.9992], ["Ga", 0.337, 0.1677, 0.0019], ["Ga", 0.5035, 0.502, 0.9986], ["Ga", 0.6692, 0.8367, 0.0007], ["Ga", 0.5038, 0.0014, 0.0003], ["Ga", 0.6691, 0.331, 0.0007], ["Ga", 0.8357, 0.6653, 0.9991], ["Ga", 0.8374, 0.1735, 0.9964], ["N", 0.1731, 0.672, 0.0153], ["N", 0.3359, 0.0014, 0.0144], ["N", 0.1696, 0.1692, 0.0146], ["N", 0.341, 0.507, 0.014], ["N", 0.5045, 0.8379, 0.0156], ["N", 0.5024, 0.335, 0.0144], ["N", 0.6702, 0.6684, 0.0136], ["N", 0.8366, 0.0063, 0.0134], ["N", 0.6704, 0.167, 0.0141], ["N", 0.836, 0.4997, 0.0143], ["N", 0.0017, 0.8344, 0.0127], ["N", 0.0013, 0.334, 0.0149], ["Ga", 0.168, 0.6675, 0.0584], ["Ga", 0.3337, 0.9995, 0.0584], ["Ga", 0.1668, 0.1668, 0.0586], ["Ga", 0.3353, 0.502, 0.0582], ["Ga", 0.5002, 0.8338, 0.0587], ["Ga", 0.5006, 0.3341, 0.0584], ["Ga", 0.6671, 0.6668, 0.0578], ["Ga", 0.8337, 0.0019, 0.0577], ["Ga", 0.6677, 0.1664, 0.058], ["Ga", 0.834, 0.5002, 0.0582], ["Ga", 0.0003, 0.8332, 0.0577], ["Ga", 0.999, 0.3328, 0.0584], ["N", 0.0, 0.5, 0.0729], ["N", 0.1667, 0.8333, 0.0729], ["N", 0.0, 0.0, 0.0729], ["N", 0.1667, 0.3333, 0.0729], ["N", 0.3333, 0.6667, 0.0729], ["N", 0.3333, 0.1667, 0.0729], ["N", 0.5, 0.5, 0.0729], ["N", 0.6667, 0.8333, 0.0729], ["N", 0.5, 0.0, 0.0729], ["N", 0.6667, 0.3333, 0.0729], ["N", 0.8333, 0.6667, 0.0729], ["N", 0.8333, 0.1667, 0.0729], ["Ga", 0.0, 0.5, 0.1169], ["Ga", 0.1667, 0.8333, 0.1169], ["Ga", 0.0, 0.0, 0.1169], ["Ga", 0.1667, 0.3333, 0.1169], ["Ga", 0.3333, 0.6667, 0.1169], ["Ga", 0.3333, 0.1667, 0.1169], ["Ga", 0.5, 0.5, 0.1169], ["Ga", 0.6667, 0.8333, 0.1169], ["Ga", 0.5, 0.0, 0.1169], ["Ga", 0.6667, 0.3333, 0.1169], ["Ga", 0.8333, 0.6667, 0.1169], ["Ga", 0.8333, 0.1667, 0.1169], ["N", 0.1667, 0.6667, 0.1313], ["N", 0.3333, 1.0, 0.1313], ["N", 0.1667, 0.1667, 0.1313], ["N", 0.3333, 0.5, 0.1313], ["N", 0.5, 0.8333, 0.1313], ["N", 0.5, 0.3333, 0.1313], ["N", 0.6667, 0.6667, 0.1313], ["N", 0.8333, 1.0, 0.1313], ["N", 0.6667, 0.1667, 0.1313], ["N", 0.8333, 0.5, 0.1313], ["N", 0.0, 0.8333, 0.1313], ["N", 1.0, 0.3333, 0.1313], ["Ga", 0.1667, 0.6667, 0.1754], ["Ga", 0.3333, 1.0, 0.1754], ["Ga", 0.1667, 0.1667, 0.1754], ["Ga", 0.3333, 0.5, 0.1754], ["Ga", 0.5, 0.8333, 0.1754], ["Ga", 0.5, 0.3333, 0.1754], ["Ga", 0.6667, 0.6667, 0.1754], ["Ga", 0.8333, 1.0, 0.1754], ["Ga", 0.6667, 0.1667, 0.1754], ["Ga", 0.8333, 0.5, 0.1754], ["Ga", 0.0, 0.8333, 0.1754], ["Ga", 1.0, 0.3333, 0.1754], ["N", 0.0, 0.5, 0.1898], ["N", 0.1667, 0.8333, 0.1898], ["N", 0.0, 0.0, 0.1898], ["N", 0.1667, 0.3333, 0.1898], ["N", 0.3333, 0.6667, 0.1898], ["N", 0.3333, 0.1667, 0.1898], ["N", 0.5, 0.5, 0.1898], ["N", 0.6667, 0.8333, 0.1898], ["N", 0.5, 0.0, 0.1898], ["N", 0.6667, 0.3333, 0.1898], ["N", 0.8333, 0.6667, 0.1898], ["N", 0.8333, 0.1667, 0.1898], ["Ga", 0.0, 0.5, 0.2339], ["Ga", 0.1667, 0.8333, 0.2339], ["Ga", 0.0, 0.0, 0.2339], ["Ga", 0.1667, 0.3333, 0.2339], ["Ga", 0.3333, 0.6667, 0.2339], ["Ga", 0.3333, 0.1667, 0.2339], ["Ga", 0.5, 0.5, 0.2339], ["Ga", 0.6667, 0.8333, 0.2339], ["Ga", 0.5, 0.0, 0.2339], ["Ga", 0.6667, 0.3333, 0.2339], ["Ga", 0.8333, 0.6667, 0.2339], ["Ga", 0.8333, 0.1667, 0.2339], ["N", 0.1667, 0.6667, 0.2483], ["N", 0.3333, 1.0, 0.2483], ["N", 0.1667, 0.1667, 0.2483], ["N", 0.3333, 0.5, 0.2483], ["N", 0.5, 0.8333, 0.2483], ["N", 0.5, 0.3333, 0.2483], ["N", 0.6667, 0.6667, 0.2483], ["N", 0.8333, 1.0, 0.2483], ["N", 0.6667, 0.1667, 0.2483], ["N", 0.8333, 0.5, 0.2483], ["N", 0.0, 0.8333, 0.2483], ["N", 1.0, 0.3333, 0.2483], ["H", 0.3333, 1.0, 0.2712], ["H", 0.1667, 0.1667, 0.2712], ["H", 0.3333, 0.5, 0.2712], ["H", 0.5, 0.8333, 0.2712], ["H", 0.6667, 0.6667, 0.2712], ["H", 0.6667, 0.1667, 0.2712], ["H", 0.8333, 0.5, 0.2712], ["H", 0.0, 0.8333, 0.2712], ["H", 1.0, 0.3333, 0.2712], ["O", 0.3891, 0.4419, 0.8741], ["O", 0.3671, 0.8434, 0.9129], ["Zr", 0.817, 0.9315, 0.7654], ["O", 0.2544, 0.7448, 0.7387], ["O", 0.1026, 0.9192, 0.836], ["O", 0.5238, 0.6772, 0.8348], ["O", 0.4982, 0.0029, 0.9583], ["O", 0.7127, 0.559, 0.7749], ["Zr", 0.1791, 0.6509, 0.9325], ["O", 0.5995, 0.7404, 0.7753], ["O", 0.315, 0.7071, 0.669], ["O", 0.6759, 0.0375, 0.9144], ["O", 0.5101, 0.3096, 0.7247], ["Zr", 0.3401, 0.3998, 0.7084], ["O", 0.1619, 0.4102, 0.8483], ["O", 0.8171, 0.0027, 0.7202], ["O", 0.129, 0.8116, 0.6741], ["O", 0.4887, 0.4321, 0.8093], ["O", 0.5274, 0.486, 0.957], ["O", 0.3114, 0.7067, 0.8521], ["O", 0.6628, 0.4778, 0.8957], ["O", 0.712, 0.5745, 0.8396], ["O", 0.8477, 0.2142, 0.9561], ["Zr", 0.0918, 0.4977, 0.8167], ["Ta", 0.3751, 0.6087, 0.8763], ["O", 0.9492, 0.2885, 0.7247], ["O", 0.9905, 0.5584, 0.8457], ["O", 0.0181, 0.0493, 0.776], ["O", 0.8843, 0.7736, 0.8762], ["O", 0.8857, 0.302, 0.8168], ["Zr", 0.3391, 0.9879, 0.9317], ["O", 0.3162, 0.1521, 0.9581], ["O", 0.3277, 0.0532, 0.8903], ["Ta", 0.676, 0.4798, 0.9389], ["O", 0.1682, 0.2137, 0.7276], ["O", 0.5172, 0.0137, 0.6736], ["O", 0.7425, 0.2333, 0.8748], ["O", 0.8415, 0.1715, 0.6733], ["O", 0.821, 0.6789, 0.6717], ["Ta", 0.8284, 0.3338, 0.6998], ["O", 0.0001, 0.9845, 0.6758], ["O", 0.6525, 0.3223, 0.9587], ["O", 0.667, 0.8663, 0.6689], ["O", 0.344, 0.1623, 0.7793], ["Zr", 0.2982, 0.9288, 0.7694], ["Zr", 0.5356, 0.3381, 0.7709], ["O", 0.4688, 0.486, 0.6747], ["Zr", 0.4496, 0.8206, 0.819], ["O", 0.236, 0.5408, 0.9047], ["O", 0.8132, 0.4186, 0.7342], ["O", 0.5265, 0.7333, 0.9005], ["O", 0.2452, 0.2033, 0.8423], ["O", 0.3882, 0.4344, 0.7538], ["Ta", 0.9626, 0.8013, 0.6955], ["O", 0.983, 0.5152, 0.7796], ["O", 0.6586, 0.8473, 0.9601], ["O", 0.6615, 0.2658, 0.7859], ["O", 0.1589, 0.3073, 0.674], ["Ta", 0.5454, 0.8672, 0.9318], ["O", 0.195, 0.1976, 0.9023], ["O", 0.8877, 0.81, 0.7335], ["O", 0.6211, 0.9881, 0.8329], ["O", 0.2705, 0.5363, 0.7175], ["O", 0.445, 0.8695, 0.7749], ["Zr", 0.3102, 0.06, 0.8468], ["O", 0.7843, 0.0832, 0.7748], ["Ta", 0.6289, 0.6301, 0.8065], ["O", 0.0873, 0.3362, 0.7833], ["O", 0.8209, 0.6319, 0.9576], ["Ta", 0.1723, 0.1855, 0.9435], ["Ta", 0.6441, 0.9649, 0.6994], ["O", 0.5206, 0.2292, 0.8436], ["Zr", 0.1872, 0.234, 0.7739], ["O", 0.8617, 0.4313, 0.9136], ["Ta", 0.125, 0.2443, 0.867], ["Zr", 0.9076, 0.5901, 0.8814], ["Zr", 0.9247, 0.6407, 0.76], ["Ta", 0.9315, 0.8903, 0.8443], ["O", 0.3679, 0.71, 0.9586], ["O", 0.0762, 0.7065, 0.9031], ["O", 0.0927, 0.809, 0.7747], ["Zr", 0.5372, 0.4114, 0.856], ["O", 0.9999, 0.6688, 0.7172], ["O", 0.2859, 0.6199, 0.7948], ["O", 0.0514, 0.5249, 0.9617], ["O", 0.9861, 0.4784, 0.6753], ["O", 0.3647, 0.1655, 0.6726], ["Ta", 0.8305, 0.2411, 0.914], ["Zr", 0.0026, 0.1596, 0.7004], ["O", 0.6759, 0.3154, 0.6736], ["O", 0.99, 0.248, 0.8986], ["Zr", 0.385, 0.6709, 0.7541], ["O", 0.3488, 0.9455, 0.8168], ["O", 0.8172, 0.8176, 0.8086], ["Zr", 0.8638, 0.292, 0.7703], ["O", 0.3615, 0.0221, 0.7271], ["O", 0.0158, 0.0316, 0.9583], ["O", 0.1921, 0.3428, 0.9611], ["Ta", 0.484, 0.1537, 0.7009], ["O", 0.5276, 0.8209, 0.7227], ["Zr", 0.1763, 0.6516, 0.7], ["O", 0.6624, 0.1507, 0.7169], ["O", 0.1886, 0.8393, 0.9575], ["O", 0.9678, 0.0734, 0.8535], ["Zr", 0.6899, 0.1887, 0.8331]]}, "definitions": "The barrier for holes is the channel's valence edge less the insulator's, and that for electrons is the insulator's conduction edge less the channel's. By our own rule, the glass's valence edge passes over one filled level for every 20 anions, which in oxides usually puts it 0.2 to 0.7 eV under the highest, and with nitrogen can put it further. Its conduction edge passes over up to as many empty levels that are spread over fewer than ten atoms.", "run_times": ["r²SCAN and HSE06 on the channel's crystal (4 atoms): 11 s on 16 vCPUs (Intel Xeon).", "melt, quench and vibrations of the glass with PET-MAD, 6 runs (96 atoms): 2,016 to 2,925 s each on 4 vCPUs (AMD EPYC).", "r²SCAN relaxation of the glass in the DFT code, 6 runs (96 atoms): 234 to 653 s each on 16 vCPUs (AMD EPYC, Intel Xeon).", "levels of the glass in the DFT code, once with HSE06 and twice with dielectric-dependent PBE0, 6 runs (96 atoms): 194 to 673 s each on 16 vCPUs (AMD EPYC, Intel Xeon).", "melt and quench of the insulator on the channel with PET-MAD, 10 runs (273 atoms): 609 to 1,527 s each on 16 vCPUs (AMD EPYC, Intel Xeon).", "r²SCAN relaxation of the stack in the DFT code, 10 runs (363 atoms): 343 to 1,102 s each on 16 vCPUs (AMD EPYC, Intel Xeon)."]}